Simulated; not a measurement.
{"material": "amorphous Sb₄₆Se₅₄", "family": "infrared chalcogenide glasses", "design": {"base": "Se", "second": "Sb", "second_percent": 46, "third": null, "third_percent": 0, "fourth": null, "fourth_percent": 0}, "nominal_atomic_percent": {"Sb": 46.0, "Se": 54.0}, "method": "One cell of this glass, which learned potentials quenched from the melt and DFT then relaxed. One cell's values scatter about the glass's. The melts were cooled under a load, which was chosen to bring six trial glasses near their measured densities. So fast a quench leaves more disorder than a real glass has, and the composition may really crystallise or unmix. VASP then calculated the cells in r²SCAN+rVV10 at one k-point, without spin. A cell counts as relaxed if no force is over 0.15 eV/Å. A learned potential proposes how the ions follow a strain or a field, and directions in which it slides are pinned. That can leave one cell's modulus a fifth too high. The moduli are Voigt's averages, an upper bound. Neighbours are counted within 0.4 Å of the sum of their covalent radii but not across four-membered rings, and their means are over the atoms. The mean bond length averages each kind of bond's median. The formation energy is from the elements' crystals and molecules, whose runs had their own cutoff and k-meshes, with no correction. The electrons' responses are plain r²SCAN's. The spectrum is of independent electrons on a finer mesh, with the empty bands raised by HSE06's shift. Tauc's line is fitted where α is 100,000 to 400,000 per cm. The index is at 1550 nm, from that spectrum alone. The index leaves out the defects' absorption, below the Tauc gap or under 0.25 eV in r²SCAN. A nearly gapless cell's index can be a fifth from the others'.", "check_against_measurements": {"summary": "Against measurements on chalcogenide films and glasses, this method's mean error, and its root-mean-square error in a change, were: density 3% low and 4% (32 cases, and 1 with no value); Young's modulus 14% low and 20% (32 cases); index 7% high and 11% (18 cases); dielectric constant κ 4% high and 24% (8 cases, and 2 with no value); Tauc gap 22% low and 29% (27 cases). Over amorphous materials of all sorts, they were 1% high and 2% for 50 bond lengths, and 1% high and 13% for 53 coordination numbers. Between like materials the Tauc gap did no better than predicting no change. There were too few cases to judge dielectric constant κ. No formation energy or thermal conductivity was compared.", "properties": {"density": {"bar": "met", "least_change_taken_as_resolved": "10%"}, "Young's modulus": {"bar": "missed, with an error in a change of 20%, against a bar of 13% and 44% for predicting no change", "least_change_taken_as_resolved": "22%"}, "refractive index": {"bar": "missed, with an error in a change of 11%, against a bar of 3.5% and 22% for predicting no change", "least_change_taken_as_resolved": "13%"}, "mean bond length": {"bar": "missed, with an error in a change of 2.7% among films, against a bar of 2% and 22% for predicting no change", "least_change_taken_as_resolved": "4%"}, "mean coordination number": {"bar": "missed, with an error in a change of 13% (15% among films), against a bar of 10% and 69% for predicting no change", "least_change_taken_as_resolved": "17%"}}, "failed": {"Tauc gap, between like materials": "an error in a change of 29%, against a bar of 9% and 24% for predicting no change"}}, "atoms_in_the_cell": {"Sb": 46, "Se": 54}, "density_g_per_cm3": 5.384, "youngs_modulus_gpa": 20.305, "mean_coordination": 2.62, "mean_bond_length_angstrom": 2.688, "formation_energy_ev_per_atom": -0.154, "static_dielectric_constant": 28.729, "refractive_index": 3.787, "tauc_gap_ev": 0.955, "bulk_modulus_gpa": 18.514, "shear_modulus_gpa": 7.707, "electronic_dielectric_constant": 13.09, "hse06_gap_between_levels_at_gamma_ev": 0.763, "failures": [], "structure_from_the_learned_potential": {"cubic_cell_side_angstrom": 14.407, "positions_angstrom": {"Sb": [[8.681, 13.464, 1.763], [4.571, 4.343, 9.845], [11.465, 6.27, 0.627], [12.969, 9.973, 8.041], [12.938, 8.289, 13.552], [13.141, 13.052, 3.244], [2.629, 13.772, 8.144], [4.957, 12.614, 14.345], [0.588, 5.355, 2.256], [10.861, 11.234, 10.998], [1.58, 11.232, 5.523], [6.116, 6.628, 5.887], [3.441, 2.434, 6.503], [5.439, 4.993, 1.229], [0.144, 4.626, 9.226], [8.855, 3.649, 8.387], [1.614, 1.936, 12.02], [7.99, 8.596, 9.058], [2.065, 5.02, 6.452], [0.082, 12.115, 0.018], [7.891, 8.943, 1.484], [12.861, 1.385, 2.18], [12.707, 1.192, 10.181], [8.692, 1.829, 4.495], [7.934, 1.11, 9.572], [1.694, 8.338, 9.89], [2.574, 8.163, 3.732], [6.167, 11.943, 6.621], [9.444, 5.734, 3.706], [10.998, 12.89, 6.613], [2.764, 6.407, 13.307], [4.558, 10.63, 9.984], [8.123, 12.296, 10.484], [12.273, 2.436, 5.986], [8.331, 9.678, 5.16], [2.435, 1.937, 2.267], [14.162, 8.465, 4.604], [13.237, 9.969, 1.463], [11.968, 13.277, 13.285], [7.208, 1.339, 13.212], [10.806, 11.393, 0.792], [1.435, 13.22, 2.277], [11.92, 5.7, 8.776], [8.047, 6.425, 12.699], [5.423, 0.003, 3.621], [2.219, 10.451, 13.18]], "Se": [[0.368, 6.526, 11.129], [7.207, 1.429, 2.264], [11.477, 10.374, 5.918], [13.968, 1.966, 7.968], [8.457, 11.545, 7.923], [10.326, 3.394, 3.041], [6.636, 0.079, 5.947], [3.412, 6.222, 8.366], [9.676, 9.491, 13.802], [5.799, 1.442, 11.047], [2.971, 3.904, 0.581], [4.595, 2.6, 4.164], [0.973, 7.853, 0.18], [4.482, 7.349, 0.685], [6.213, 8.528, 4.05], [3.683, 5.809, 4.488], [10.37, 5.285, 12.823], [8.116, 6.328, 1.377], [6.881, 11.944, 2.811], [8.819, 7.541, 6.634], [10.119, 14.098, 3.934], [2.61, 10.995, 2.88], [5.606, 3.324, 7.683], [2.637, 2.586, 9.663], [13.989, 7.68, 7.17], [11.102, 0.88, 0.311], [3.083, 9.209, 6.061], [12.023, 12.768, 9.166], [6.276, 4.504, 13.167], [7.579, 6.07, 10.031], [9.888, 9.18, 3.124], [11.204, 8.96, 9.712], [7.281, 4.659, 4.616], [1.608, 11.47, 8.309], [4.439, 0.686, 0.116], [6.766, 10.183, 11.365], [0.711, 3.218, 3.882], [13.79, 3.349, 11.502], [3.073, 13.387, 5.589], [7.356, 13.066, 13.383], [3.552, 12.474, 12.035], [10.118, 1.492, 7.155], [5.681, 9.085, 7.962], [10.803, 3.695, 10.027], [0.503, 14.27, 10.955], [0.424, 1.284, 0.475], [13.413, 13.72, 5.778], [11.696, 4.931, 6.325], [3.723, 8.262, 11.624], [5.233, 13.014, 8.865], [12.961, 6.496, 3.468], [0.431, 10.232, 11.381], [9.459, 1.079, 11.676], [13.319, 4.411, 0.497]]}}, "structure_relaxed_by_dft": {"cubic_cell_side_angstrom": 14.491, "positions_angstrom": {"Sb": [[8.796, 13.472, 1.751], [4.521, 4.343, 9.799], [11.543, 6.535, 0.475], [13.147, 9.933, 8.024], [13.227, 8.411, 13.464], [13.215, 13.049, 3.294], [2.829, 13.688, 8.503], [4.882, 13.286, 0.061], [0.381, 5.286, 2.259], [11.082, 11.392, 11.149], [1.674, 11.169, 5.827], [6.329, 6.883, 6.012], [3.33, 2.344, 6.494], [5.489, 5.005, 1.139], [0.044, 4.787, 9.272], [8.854, 3.657, 8.247], [1.426, 2.087, 12.044], [8.173, 8.667, 9.117], [2.104, 5.012, 6.285], [0.376, 12.137, 14.374], [8.046, 8.817, 1.365], [12.747, 1.284, 2.162], [12.7, 1.298, 9.986], [8.644, 1.711, 4.559], [7.962, 1.188, 9.649], [1.749, 8.311, 10.078], [2.531, 8.132, 3.695], [6.241, 11.85, 7.004], [9.421, 5.644, 3.78], [11.151, 12.941, 6.74], [2.884, 6.41, 13.333], [4.743, 10.674, 10.414], [8.328, 12.398, 10.716], [12.294, 2.476, 5.839], [8.176, 10.164, 4.739], [2.28, 1.907, 1.976], [14.178, 8.557, 4.521], [13.472, 10.079, 1.341], [11.855, 13.372, 13.331], [7.306, 1.62, 13.292], [10.979, 11.434, 0.762], [1.458, 13.227, 2.331], [11.867, 5.857, 8.66], [8.036, 6.525, 12.632], [5.371, 14.317, 3.917], [2.521, 10.347, 13.679]], "Se": [[0.362, 6.496, 11.33], [7.108, 1.132, 2.335], [11.533, 10.448, 6.006], [14.014, 2.144, 7.854], [8.61, 11.582, 8.164], [10.259, 3.283, 3.077], [6.769, 14.402, 6.094], [3.373, 6.16, 8.281], [9.842, 9.476, 13.897], [5.834, 1.549, 11.152], [2.806, 4.128, 0.56], [4.543, 2.36, 4.2], [1.069, 7.849, 0.173], [4.648, 7.394, 0.575], [6.215, 8.603, 4.01], [3.668, 5.803, 4.378], [10.483, 5.628, 12.708], [8.2, 6.151, 1.38], [7.049, 11.687, 2.783], [8.772, 7.76, 6.671], [10.142, 14.105, 4.012], [2.661, 11.152, 3.251], [5.514, 3.104, 7.73], [2.524, 2.63, 9.726], [14.059, 7.652, 7.018], [10.867, 0.837, 0.344], [3.106, 9.042, 6.09], [12.273, 12.793, 9.236], [6.245, 4.584, 13.127], [7.613, 6.124, 10.053], [9.945, 9.1, 3.135], [11.542, 8.924, 9.772], [7.242, 4.725, 4.782], [1.989, 11.3, 8.617], [4.272, 1.24, 14.236], [7.028, 10.292, 11.67], [0.563, 3.083, 3.81], [13.64, 3.443, 11.403], [3.177, 13.338, 5.938], [7.327, 13.401, 13.578], [3.615, 12.533, 12.407], [10.142, 1.538, 7.137], [5.725, 9.187, 8.267], [10.726, 3.875, 9.976], [0.305, 14.48, 10.988], [0.2, 1.25, 0.386], [13.511, 13.842, 5.776], [11.7, 4.961, 6.216], [3.983, 8.023, 11.435], [5.423, 13.116, 9.174], [12.9, 6.659, 3.375], [0.866, 10.265, 11.693], [9.476, 1.467, 11.739], [13.173, 4.446, 0.463]]}}, "run_times": ["melt and quench on a learned NEP in LAMMPS, and an anneal on PET-MAD-S 1.6, 6 runs (100 atoms): 689 to 873 s each on 4 vCPUs (Intel Xeon).", "r²SCAN+rVV10 relaxation in VASP, 6 runs (100 atoms): 651 to 1,660 s each on 16 vCPUs (AMD EPYC, Intel Xeon).", "r²SCAN response to a field in VASP, 4 runs (100 atoms): 1,542 to 2,703 s each on 16 vCPUs (AMD EPYC).", "r²SCAN+rVV10 force constants in VASP, 4 runs (100 atoms): 620 to 738 s each on 16 vCPUs (AMD EPYC, Intel Xeon).", "r²SCAN+rVV10 elastic constants in VASP, 6 runs (100 atoms): 554 to 1,279 s each on 16 vCPUs (AMD EPYC).", "HSE06 levels in VASP, 4 runs (100 atoms): 169 to 247 s each on 16 vCPUs (AMD EPYC, Intel Xeon).", "r²SCAN optical spectrum in VASP, 4 runs (100 atoms): 412 to 584 s each on 16 vCPUs (AMD EPYC, Intel Xeon)."]}